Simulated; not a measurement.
{"formula": "CrPd9Sb2", "space_group": "P4/mmm", "property": "band gap", "method": {"name": "HSE06, without phonons or spin–orbit coupling", "program": "dft", "known_error": "In our tests HSE06 closed several narrow gaps, of up to 0.3 eV, and an optical one of 0.75 eV. A zero can also be false where the real crystal has a lower symmetry."}, "notes": ["The run keeps the crystal's symmetry, so it could miss a gap that needs orbitals or charges to order.", "The remaining notes are on the crystal's structure and ground state.", "r²SCAN puts the magnetic metals Cr, Fe and Co too low in energy beside many of their compounds, so one that has been made can seem unstable, most of all where that element is among its competing phases.", "r²SCAN can give a metal moments that are too large, or that the real one lacks, and can choose the wrong order."], "values": {"band_gap_eV": 0.0}, "structure": {"cell": {"a": 3.982, "c": 11.934}, "sites": [["Cr", "1a", 0, 0, 0], ["Pd", "1c", 0.5, 0.5, 0], ["Pd", "2e", 0, 0.5, 0.5], ["Pd", "2h", 0.5, 0.5, 0.3339], ["Pd", "4i", 0, 0.5, 0.1621], ["Sb", "2g", 0, 0, 0.3243]], "relaxed_in": "r²SCAN", "starting_structure": "a calculated one from the Alexandria database"}, "ground_state": {"method": "r²SCAN", "program": "dft", "energy_above_hull_meV_per_atom": 34, "band_gap_eV": 0.0, "band_gap_with_spin_orbit_eV": 0.0, "magnetic_order": "antiferromagnetic"}, "run_times": {"this_property": ["HSE06 single point with band energies (24 atoms, 36 k-points, bands at 8 k-points, spin-polarised): 82 s on 32 vCPUs (AMD EPYC).", "HSE06 single point (24 atoms, 36 k-points, spin-polarised): 1.8 min on 16 vCPUs (AMD EPYC).", "Together these used 73 vCPU-minutes."]}}